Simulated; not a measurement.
{"formula": "Y4Mg2C", "space_group": "Cmmm", "property": "relaxed structure and formation energy", "method": {"name": "r²SCAN", "program": "dft", "known_error": "On alloys and other crystals with few anions or none in our tests, it missed measured formation enthalpies by 0.05 eV per atom and volumes by 1.5% on average. Its competing phases and elements may have used one too. Put on one zero, their energies agreed within 0.13 meV per atom in nine of ten, but about one magnetic run in fifty ended in another state."}, "notes": ["A learned potential took the relaxation's first steps, and DFT finished it. No distortion of lower symmetry was looked for, except any that an order of spins or orbitals brings, so the crystal may be unstable against one.", "The hull is built from a list of measured and predicted phases of these elements, in the same method. Most of those were relaxed by a learned potential and then loosely by DFT, which in a few left the potential's cell as it was.", "In our tests the cohesive energies of 22 transition metals missed by 0.4 eV per atom on average, and a compound carries its elements' errors in proportion.", "The states at the Fermi level are averaged over about 0.1 eV.", "A label such as Y1 counts that element's sites, in the structure's order.", "The formation energy is relative to hcp Y (ferromagnetic in r²SCAN, unlike the real metal; the moments lower that metal by about 40 meV per Y atom), hcp Mg and graphite.", "Our list of phases has no other structure of this formula, so none was compared."], "values": {"formation_energy_eV_per_atom": -0.251, "energy_above_hull_meV_per_atom": 0, "cohesive_energy_eV_per_atom": 4.18, "band_gap_eV": 0.0, "states_at_fermi_level_per_eV_per_atom": 0.45, "unenhanced_sommerfeld_coefficient_mJ_per_K2_per_mol_of_atoms": 1.07, "density_g_per_cm3": 3.82, "volume_Å3_per_atom": 25.84, "magnetic_order": "none", "dimensions_of_bonding": 3, "is_polar": false, "nearest_neighbours_Å": {"Y–C": 2.39, "Mg–Mg": 3.32}, "neighbours": {"Y1": "2 C at 2.49 Å (180° apart), 8 Y (4 at 3.45 and 4 at 3.54 Å) and 4 Mg at 3.56 Å", "Y2": "2 C at 2.52 Å (180° apart), 8 Y (4 at 3.47 and 4 at 3.54 Å) and 4 Mg at 3.54 Å", "Y3": "1 C at 2.39 Å, 6 Mg (2 at 3.42 and 4 at 3.54 Å) and 6 Y (2 at 3.45, 2 at 3.47 and 2 at 3.48 Å)", "Mg": "2 Mg at 3.32 Å and 10 Y (2 at 3.42, 6 at 3.54 and 2 at 3.56 Å) [cuboctahedron]", "C": "6 Y (2 at 2.39, 2 at 2.49 and 2 at 2.52 Å) [CY₆ octahedron]"}, "lowest_mixture_of_other_formulas": [{"formula": "Y3MgC", "space_group": "Pm-3m", "share_of_atoms": 0.714, "formation_energy_eV_per_atom": -0.303, "structure_is_from": "Alexandria"}, {"formula": "YMg", "space_group": "Pm-3m", "share_of_atoms": 0.286, "formation_energy_eV_per_atom": -0.112, "structure_is_from": "the Materials Project"}], "energy_above_that_mixture_meV_per_atom": -2}, "structure": {"cell": {"a": 4.98, "b": 14.435, "c": 5.033}, "sites": [["Y", "2a", 0, 0, 0], ["Y", "2c", 0.5, 0, 0.5], ["Y", "4i", 0, 0.3342, 0], ["Mg", "4j", 0, 0.1741, 0.5], ["C", "2b", 0.5, 0, 0]], "relaxed_in": "r²SCAN", "before_relaxation": {"source": "a calculated one from the Open Quantum Materials Database", "space_group": "Cmmm", "cell": {"a": 4.984, "b": 14.456, "c": 5.01}, "sites": [["Y", "2a", 0, 0, 0], ["Y", "2c", 0.5, 0, 0.5], ["Y", "4i", 0, 0.3341, 0], ["Mg", "4j", 0, 0.1733, 0.5], ["C", "2b", 0.5, 0, 0]]}}, "notes_on_the_results": {"notes": ["The relaxed crystal is itself among the listed phases, one from OQMD.", "No lower state came from starting with parallel or opposed spins."]}, "run_times": {"relaxation_and_ground_state": ["The learned potential PET-MAD, first guess at the structure, which DFT may not use (7 atoms): 10 s on 4 vCPUs (Intel Xeon).", "r²SCAN single point, 10 runs (7 atoms): from 9 s (200 k-points, light settings) to 21 s (200 k-points, spin-polarised, light settings) on 4 vCPUs (AMD EPYC), summing to 2.6 min.", "r²SCAN single point, 2 runs (14 atoms, 100 k-points, spin-polarised, light settings): 12 s each on 16 vCPUs (AMD EPYC).", "r²SCAN relaxation (7 atoms, 216 k-points, 5 steps): 8 s on 16 vCPUs (AMD EPYC).", "r²SCAN single point with band energies (7 atoms, 240 k-points, bands at 238 k-points): 8 s on 16 vCPUs (AMD EPYC).", "Together these used 22 vCPU-minutes."]}}